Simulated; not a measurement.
{"formula": "Co2Sc3B2N3", "space_group": "I4/mmm", "property": "relaxed structure and formation energy", "method": {"name": "r²SCAN", "program": "dft", "known_error": "On magnetic metals in our tests, it missed measured formation enthalpies by 0.08 eV per atom and volumes by 2% on average. Its competing phases and elements may have used any of our builds. Put on one zero, their energies agreed within 0.13 meV per atom in nine of ten, but about one magnetic run in fifty ended in another state."}, "notes": ["A learned potential took the relaxation's first steps, and DFT finished it. No distortion of lower symmetry was looked for, except any that an order of spins or orbitals brings, so the crystal may be unstable against one.", "The hull is built from a list of measured and predicted phases of these elements, in the same method. Most of those were relaxed by a learned potential and then loosely by DFT, which in a few left the potential's cell as it was.", "In our tests the cohesive energies of 22 transition metals missed by 0.4 eV per atom on average, and a compound carries its elements' errors in proportion.", "The states at the Fermi level are averaged over about 0.1 eV.", "A label such as Sc1 counts that element's sites, in the structure's order.", "Our list of phases has no other structure of this formula, so none was compared."], "caution": "Some of these results are doubtful; see the notes after them.", "structure": {"cell": {"a": 3.272, "c": 19.143}, "sites": [["Co", "4d", 0, 0.5, 0.25], ["Sc", "2a", 0, 0, 0], ["Sc", "4e", 0, 0, 0.3828], ["B", "4e", 0, 0, 0.1888], ["N", "2b", 0, 0, 0.5], ["N", "4e", 0, 0, 0.1115]], "relaxed_in": "r²SCAN", "before_relaxation": {"source": "a calculated one from the Alexandria database", "space_group": "I4/mmm", "cell": {"a": 3.299, "c": 19.194}, "sites": [["Co", "4d", 0, 0.5, 0.25], ["Sc", "2a", 0, 0, 0], ["Sc", "4e", 0, 0, 0.3832], ["B", "4e", 0, 0, 0.1885], ["N", "2b", 0, 0, 0.5], ["N", "4e", 0, 0, 0.1115]]}}, "values": {"formation_energy_eV_per_atom": -1.358, "energy_above_hull_meV_per_atom": 64, "cohesive_energy_eV_per_atom": 6.19, "band_gap_eV": 0.0, "states_at_fermi_level_per_eV_per_atom": 0.23, "unenhanced_sommerfeld_coefficient_mJ_per_K2_per_mol_of_atoms": 0.54, "density_g_per_cm3": 5.13, "volume_Å3_per_atom": 10.25, "magnetic_order": "ferromagnetic", "kind_of_order_is_decided_in_this_method": false, "net_moment_μB_per_formula_unit": 0.3, "dimensions_of_bonding": 3, "is_polar": false, "nearest_neighbours_Å": {"B–N": 1.48, "Co–B": 2.01, "Sc–N": 2.13}, "neighbours": {"Co": "4 B at 2.01 Å, 4 Co at 2.31 Å and 4 Sc at 3.02 Å [CoB₄ tetrahedron]", "Sc1": "6 N (2 at 2.13 and 4 at 2.31 Å) and 12 Sc (8 at 3.22 and 4 at 3.27 Å) [ScN₆ octahedron]", "Sc2": "5 N (1 at 2.24 and 4 at 2.32 Å), 4 B at 2.69 Å, 4 Co at 3.02 Å and 8 Sc (4 at 3.22 and 4 at 3.27 Å)", "B": "1 N at 1.48 Å and 4 Co at 2.01 Å", "N1": "6 Sc (2 at 2.24 and 4 at 2.31 Å)", "N2": "1 B at 1.48 Å and 5 Sc (1 at 2.13 and 4 at 2.32 Å)"}, "lowest_mixture_of_other_formulas": [{"formula": "ScN", "space_group": "Fm-3m", "share_of_atoms": 0.6, "formation_energy_eV_per_atom": -2.18, "structure_is_from": "the Materials Project"}, {"formula": "CoB", "space_group": "Pnma", "share_of_atoms": 0.4, "formation_energy_eV_per_atom": -0.287, "structure_is_from": "the Materials Project"}], "energy_above_that_mixture_meV_per_atom": 64}, "notes_on_the_results": {"notes": ["Through its 6 N, Sc1 shares edges with 12 Sc, and corners with 4 Sc (Sc–N–Sc 180°). Through its 5 N, Sc2 shares edges with 8 Sc, and corners with 5 Sc (Sc–N–Sc 175 to 180°). That count leaves out Co and B.", "The formation energy is relative to ferromagnetic fcc Co (lower in r²SCAN than its usual form), hcp Sc (ferromagnetic in r²SCAN, unlike the real metal; the moments lower that metal by about 40 meV per Sc atom), α-rhombohedral B and N₂ molecules.", "The magnetic order is undecided, since the lowest states are too close to rank with confidence. DFT often gives a metal weak moments that the real one lacks, so this one's may not be real.", "Its electrons could fill whole bands, but these overlap the next by at least 0.84 eV."]}, "run_times": {"relaxation_and_ground_state": ["The learned potential PET-OMat, first guess at the structure, which DFT may not use (10 atoms): 7 s on 4 vCPUs (AMD EPYC).", "r²SCAN single point, 14 runs: from 7 s (10 atoms, 100 k-points, spin-polarised) to 36 s (20 atoms, 144 k-points, spin-polarised, light settings) on 4 vCPUs (AMD EPYC), summing to 3.9 min.", "r²SCAN single point, 10 runs (spin-polarised): from 9 s (10 atoms, 1,125 k-points) to 29 s (40 atoms, 144 k-points, light settings) on 16 vCPUs (AMD EPYC), summing to 3.3 min.", "r²SCAN relaxation, 3 runs (spin-polarised): from 12 s (10 atoms, 400 k-points, 6 steps) to 53 s (20 atoms, 192 k-points, 8 steps) on 16 vCPUs (AMD EPYC), summing to 1.7 min.", "r²SCAN single point with band energies (10 atoms, 1,024 k-points, bands at 198 k-points, spin-polarised): 14 s on 16 vCPUs (AMD EPYC).", "Together these used 1.7 vCPU-hours."]}}